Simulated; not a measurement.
{"formula": "Ni4Pt3", "space_group": "R3", "property": "band gap", "method": {"name": "HSE06, without phonons or spin–orbit coupling", "program": "dft", "known_error": "In our tests HSE06 closed several narrow gaps, of up to 0.3 eV, and an optical one of 0.75 eV. A zero can also be false where the real crystal has a lower symmetry."}, "notes": ["The remaining notes are on the crystal's structure and ground state.", "r²SCAN can give a metal moments that are too large, or that the real one lacks, and can choose the wrong order."], "values": {"band_gap_eV": 0.0}, "structure": {"cell": {"a": 6.931, "c": 6.494}, "sites": [["Ni", "3a", 0, 0, 0], ["Ni", "9b", 0.0463, 0.2328, 0.6748], ["Pt", "9b", 0.1426, 0.7227, 0.0058]], "relaxed_in": "r²SCAN", "starting_structure": "a calculated one from the Alexandria database"}, "ground_state": {"method": "r²SCAN", "program": "dft", "energy_above_hull_meV_per_atom": 49, "band_gap_eV": 0.0, "band_gap_with_spin_orbit_eV": 0.0, "magnetic_order": "ferromagnetic"}, "notes_on_the_results": {"notes": ["Neither spin has a gap at the Fermi level in HSE06.", "The remaining notes are on the crystal's structure and ground state.", "Another structure of this formula, one from Alexandria in space group Immm, lies 43 meV per atom below the crystal."]}, "run_times": {"this_property": ["HSE06 single point with band energies (7 atoms, 160 k-points, bands at 9 k-points, spin-polarised): 11 min on 16 vCPUs (AMD EPYC).", "HSE06 single point (7 atoms, 160 k-points, spin-polarised): 11 min on 16 vCPUs (AMD EPYC).", "Together these used 6.0 vCPU-hours."]}}